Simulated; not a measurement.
{"formula": "YVF6", "space_group": "Fm-3m", "property": "lattice thermal conductivity", "of": {"temperature_K": 300}, "method": {"name": "harmonic phonons by finite displacements in r²SCAN+U", "program": "Our DFT code for the forces and phonopy 4.13 for the interpolation, with our own scripts for the force constants and sums", "known_error": "In our tests of r²SCAN, 11 of 136 crystals with a measured structure had an imaginary mode, and in 7 crystals whose lowest mode was at 20i to 73i cm⁻¹, VASP's lay within 9 cm⁻¹ of it."}, "notes": ["Its magnetic state has less symmetry than its space group, as has any distortion that comes with it, which can split modes, and where it makes two kinds of one named point, the softer is listed.", "The remaining notes are on the crystal's structure and ground state.", "In our tests on five chlorides and bromides, the gap in r²SCAN with a U was up to 1.5 eV too narrow. We have tested no fluoride, whose gap may be several eV too narrow.", "r²SCAN+U can choose the wrong magnetic order, or give one to a crystal that really has none."], "caution": "Some of these results are doubtful; see the notes after them.", "structure": {"cell": {"a": 8.222}, "sites": [["Y", "4a", 0, 0, 0], ["V", "4b", 0.5, 0.5, 0.5], ["F", "24e", 0.2641, 0, 0]], "relaxed_in": "r²SCAN+U (U = 1 eV on V)", "starting_structure": "a calculated one from the Open Quantum Materials Database"}, "values": {"conductivity_W_per_m_K": null}, "ground_state": {"method": "r²SCAN+U", "program": "our DFT code", "energy_above_hull_meV_per_atom": 53, "magnetic_order": "ferromagnetic", "kind_of_order_is_decided_in_this_method": false}, "notes_on_the_results": {"notes": ["Those differ slightly, which adds to the error of any difference between the runs, and can by itself fail a check.", "No conductivity was calculated, since the Boltzmann equation needs every phonon to be real.", "There are imaginary modes at 2 of the 4 wavevectors that were calculated. The lowest calculated mode is 23i cm⁻¹ at Γ. It has 100% of its kinetic energy on F. F moves furthest. So the crystal would probably distort at 0 K, unless zero-point motion prevents it. Heat can make such a structure stable, which harmonic phonons can't show.", "Its d or f orbitals are ordered, and how its modes split depends on which of their states the search found.", "The remaining notes are on the crystal's structure and ground state.", "The magnetic order is undecided, since the lowest states are too close to rank with confidence.", "The gap depends on the order: in r²SCAN+U and on the same k-points, another state, with opposed spins and no net moment, has a gap that is 0.12 eV wider."]}, "run_times": {"this_property": ["Our DFT code, r²SCAN+U single point (8 atoms, 6×6×6 k-mesh, spin-polarised): 17 s on 4 vCPUs (Intel Xeon).", "Our DFT code, r²SCAN+U single point, 27 runs (spin-polarised): from 21 s (8 atoms, 6×6×6 k-mesh) to 47 s (16 atoms, 108 k-points) on 16 vCPUs (AMD EPYC), summing to 15 min.", "Our DFT code, PBEsol+U single point (8 atoms, 4×4×4 k-mesh, spin-polarised): 6 s on 4 vCPUs (AMD EPYC).", "Our DFT code, PBEsol+U search for the lowest filling of the orbitals, 2 runs (8 atoms, 16 k-points, spin-polarised, light settings): 4 to 16 s each on 4 vCPUs (AMD EPYC).", "Our DFT code, PBEsol+U single point, 7 runs (8 atoms, spin-polarised): from 6 s to 9 s (both of those: 4×4×4 k-mesh) on 4 vCPUs, summing to 49 s.", "Our DFT code, PBEsol+U relaxation (8 atoms, 4×4×4 k-mesh, spin-polarised, 8 steps): 16 s on 4 vCPUs (AMD EPYC).", "Our DFT code, PBEsol+U relaxation (8 atoms, 300 k-points, spin-polarised, 2 steps): 12 s on 16 vCPUs (AMD EPYC).", "Our DFT code, PBEsol+U single point with band energies, 2 runs (8 atoms, 300 k-points, spin-polarised): 8 s (bands at 69 k-points) and 11 s (bands at 134 k-points) on 16 vCPUs (AMD EPYC).", "Our DFT code, PBEsol+U DFPT permittivity and Born charges with their ground state (8 atoms, 5×5×5 k-mesh, further k-points of its own for the field's response, spin-polarised): 46 s on 16 vCPUs (AMD EPYC).", "phonopy, phonon spectrum and thermal properties from given force constants (8 atoms): 2 s on 4 vCPUs (Intel Xeon).", "phonopy, phonon density of states from given force constants (8 atoms): 2 s on 4 vCPUs (Intel Xeon).", "Together these used 4.6 vCPU-hours."]}}